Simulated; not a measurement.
{"fragment": "CH3C(C)OH", "formula": "C3H4O", "face": "Rh(111)", "about": "Part of a network of reactions for the thermal atomic layer deposition of Rh on itself. The slab was cut from the crystal at rev-vdW-DF2's lattice (a = 3.811 Å), and is 6.6 Å thick, with its lowest 50% of atoms held. In rev-vdW-DF2's tests of this slab with Cl, CO and an adatom, a finer k-mesh than the energies' moved an energy of adsorption by up to 0.01 eV (0.6%), a wider cell (where the site was the same) by 0.04 eV (2.1%), and more held layers by 0.06 eV (3.0%), where the percentages are of those energies' mean size. The clean slab has no moment in rev-vdW-DF2, but r²SCAN+rVV10 has a magnetic state that is 3 meV an atom lower, which isn't used.", "method": "Plane-wave PAW DFT. rev-vdW-DF2 made the structures and vibrations, from starts that learned potentials proposed, and r²SCAN+rVV10, optB88-vdW and RPBE are single points on those structures. optB88-vdW is close kin to rev-vdW-DF2, so their agreement shows little, and RPBE has no dispersion, so it binds large fragments too weakly. A star marks what is adsorbed. Each fragment is alone in its cell on a clean face, where a film that grows is crowded and rough. Energies are electronic, with no zero-point energy unless they say so. The slab is Rh64, with its lowest 32 atoms held, in a cell of 1.01 nm² by 25 Å, with a dipole correction. Its k-mesh is 2×2 shifted for structures and 3×3 shifted for energies, which are extrapolated from a Gaussian smearing of 0.2 eV. Each energy had a search for lower electronic states. rev-vdW-DF2's also tested for a magnet, and the other methods have spin only where it found one. Free molecules and solids were relaxed in rev-vdW-DF2 too, in cells and meshes of their own, and each method has one cutoff for them and the slab. Atoms count as bonded within 1.22 times the sum of their covalent radii plus 0.1 Å, and hollows of different stacking aren't told apart. Wavenumbers are with the slab held still, so by the reduced mass the stretch of a bond to one of its atoms is too low, by up to about half where that atom is much the lighter.", "search": "The learned potential PET-MAD relaxed 112 starts, which were made by docking it at random sites. It then tried 64 changes to the lowest. Another learned potential relaxed 144 more starts. DFT relaxed 5 of the proposed structures.", "known_errors": ["Against 9 binding energies of H, O and small molecules on Ru, Rh and Ir, derived from measurements, the mean absolute error was 0.33 eV (29% of the mean size) in rev-vdW-DF2, 0.49 (43%) in r²SCAN+rVV10, 0.33 (29%) in optB88-vdW and 0.29 (25%) in RPBE. In rev-vdW-DF2, all of them were too strong. RPBE's error is mostly that of NH₃ and two alkanes, which it binds too weakly or not at all. In rev-vdW-DF2, 7 differences between them of over 0.2 eV (0.61 on average) were 25% off, and 100% had the right sign. So rev-vdW-DF2 missed our pass mark (0.2 eV and 25%, with differences under 50% off and 85% right in sign). Trends between faces are barely tested. No measured case had a halogen, a precursor or a large ligand, or was on Mo or a compound.", "A random 75 early fragments were searched again, about three times as hard and from another seed. In rev-vdW-DF2 that found a state over 0.1 eV lower (3% of a mean formation energy) in 6 of them, by at most 0.8 eV. The larger ones among them had had about 50 to 65 starts on PET-MAD, where later ones have 112."], "formation_energy_eV": {"reaction": "3 CH4(g) + H2O(g) → CH3C(C)OH* + 5 H2(g)", "rev-vdW-DF2": 2.34, "r²SCAN+rVV10": 2.58, "optB88-vdW": 2.37, "RPBE": 3.62, "range": "1.28 eV, 47% of their mean size (0.24 eV without RPBE)", "signs": "agree"}, "in_rev-vdW-DF2": {"bonded": "C to 3 Rh", "bonds_to_the_slab_Å": {"C1–Rh(s)": [1.97, 1.98, 2.03]}, "own_bonds_Å": {"C1–C2": 1.41, "C2–C3": 1.49, "C3–H4": 1.1, "C3–H5": 1.1, "C3–H6": 1.1, "C2–O7": 1.34, "O7–H8": 0.99}, "bader_charge_e": -0.13, "bader_charges_e": {"C1": -0.34, "C2": 0.57, "C3": 0.04, "H4": 0.04, "H5": 0.05, "H6": 0.04, "O7": -1.06, "H8": 0.55}, "work_function_eV": {"clean": 5.43, "with_it": 4.93}, "d_band_centre_of_the_bonded_atoms_when_clean_eV": -1.77, "largest_move_of_a_slab_atom_Å": 0.1, "wavenumbers_cm-1": "44 71 107 171 228 280 390 454 513 610 635 888 986 991 1181 1289 1348 1386 1402 1453 2930 2998 3030 3303", "poses_and_their_eV_above_it_on_the_structures_mesh": [["C to 3 Rh", 0.0], ["C to 3 Rh", 0.05]], "structure_Å": "C1 0.00 0.00 1.27; C2 0.68 -0.30 2.46; C3 0.48 -1.52 3.29; H4 -0.07 -2.29 2.73; H5 1.45 -1.93 3.61; H6 -0.09 -1.25 4.19; O7 1.44 0.63 3.07; H8 1.48 1.42 2.46; Rh(s) -1.36 -0.81 0.09; Rh(s) 1.42 -0.82 0.07; Rh(s) 0.02 1.59 0.09"}, "run_times": ["a search for a fragment's poses with the learned potential PET-MAD (72 atoms): 455 s on 16 vCPUs (AMD EPYC).", "relaxations with a learned potential, and not DFT (72 atoms): 28 s on one shared H100.", "rev-vdW-DF2 relaxation of a slab, 6 runs (64 to 72 atoms): 27 to 195 s each on 16 vCPUs (AMD EPYC).", "rev-vdW-DF2 single point on a slab, with a search for lower electronic states, 3 runs (64 to 72 atoms): 18 to 334 s each on 16 vCPUs (AMD EPYC).", "r²SCAN+rVV10 single point on a slab, with a search for lower electronic states, 2 runs (64 to 72 atoms): 101 to 231 s each on 16 vCPUs (AMD EPYC).", "optB88-vdW single point on a slab, with a search for lower electronic states, 2 runs (64 to 72 atoms): 40 to 92 s each on 16 vCPUs (AMD EPYC).", "RPBE single point on a slab, with a search for lower electronic states, 2 runs (64 to 72 atoms): 29 to 59 s each on 16 vCPUs (AMD EPYC).", "rev-vdW-DF2 force constants of an adsorbate by finite differences in the DFT code, 2 runs (72 atoms): 443 to 665 s each on 16 vCPUs (AMD EPYC)."]}